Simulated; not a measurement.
{"material": "amorphous Ga₀.₇La₀.₃O₁.₂₉N₀.₁₄ on GaN", "family": "amorphous insulators on GaN and silicon carbide", "design": {"channel": "GaN", "host": "Ga", "guest": "La", "share": 0.3, "nitrogen": 0.1}, "what": "one periodic stack of amorphous Ga₀.₇La₀.₃O₁.₂₉N₀.₁₄ and GaN(0001), with two interfaces", "formula": "Ga155La15H18N128O72", "method": "Quenched from the melt with the learned potential PET-MAD, and partly relaxed in r²SCAN with the channel's inner planes held. The barriers use this stack's line-up, HSE06 edges for the channel, and dielectric-dependent PBE0 edges for the vibrating glass. The channel is two mirrored halves, whose backs are capped with hydrogen and face each other across a gap.", "check_against_measurements": {"summary": "Barriers for holes were compared with 18 photoemission values from three groups, mostly of simple oxides on GaN. A change of insulator within one group's values was 0.63 eV off, against 1.03 eV for predicting no change, but among the metal oxides alone it was hardly better than predicting no change. Barriers for electrons failed the same check (1.6 eV off, no better than no change), and oxynitrides, the interface's own dipole and the other properties are unchecked.", "properties": {"barrier for holes": {"bar": "missed, with an error in a change of 0.63 eV, where 0.5 was allowed and predicting no change gives 1.03", "least_change_taken_as_resolved": "0.65 eV"}}, "failed": {"barrier for electrons": "an error in a change of 1.63 eV, against a bar of 0.50 and 1.60 for predicting no change"}}, "known_limit": "Against 12 measured cases on GaN and SiC, ten of this method's conduction edges were within about 0.8 eV, as often high as low. MgO's was about 3 eV too low, and that of an oxide of Al and Ti 1.5 eV too high. So a change in the barrier for electrons between insulators was no better than predicting none.", "caveats": ["By our own rule, a cell is partly crystallised if its cations' strongest Bragg peak is over half a perfect crystal's. Glassy ones have 0.15 to 0.4 of it, and some lie between.", "The hybrid's gaps of these glasses can miss those of real films by about 2 eV either way. Silica's is 9.9 eV against a measured 8.9 (Afanas'ev and Stesmans, 2000), and MgO's barriers on GaN are 2.3 eV for holes and 0.1 for electrons, against a measured 1.2 and 2.8 (Supardan and colleagues, 2019)."], "against_photoemission": "This very pair wasn't compared. In the check's Ga₂O₃ on GaN, the insulator's conduction edge over the channel's valence edge is 0.38 eV below one group's measured value, and the barrier for holes is within 0.1 eV of one group's measured value. Nitrogen moves the valence edge, and this design may miss by another amount.", "quench_ps": 14.1, "partly_crystallised": false, "strongest_bragg_peak_of_the_cations": 0.157, "barriers_ev": {"electrons": 0.761, "holes": 0.741}, "r2scan_gap_at_one_k_point_ev": 2.064, "largest_force_left_ev_angstrom": 0.076, "structure_from_learned_potential": {"lattice_angstrom": [[9.567, 5.524, 0.0], [-9.567, 5.524, 0.0], [0.0, 0.0, 48.584]], "sites_fractional": [["Ga", 0.0004, 0.5005, 0.5768], ["Ga", 0.1722, 0.8376, 0.5766], ["Ga", 0.0011, 0.002, 0.5777], ["Ga", 0.1673, 0.335, 0.5742], ["Ga", 0.3337, 0.666, 0.5777], ["Ga", 0.3332, 0.1676, 0.5732], ["Ga", 0.4985, 0.4972, 0.5792], ["Ga", 0.664, 0.8259, 0.5792], ["Ga", 0.5013, 0.0024, 0.5757], ["Ga", 0.6644, 0.3318, 0.5788], ["Ga", 0.8371, 0.6679, 0.5784], ["Ga", 0.833, 0.1683, 0.5789], ["N", 0.1671, 0.6664, 0.5641], ["N", 0.3342, 0.0007, 0.5625], ["N", 0.1649, 0.167, 0.5629], ["N", 0.3361, 0.5023, 0.5639], ["N", 0.5002, 0.8325, 0.5651], ["N", 0.5027, 0.3348, 0.5637], ["N", 0.6687, 0.6631, 0.5649], ["N", 0.8309, 0.9987, 0.5657], ["N", 0.6688, 0.1693, 0.5642], ["N", 0.8322, 0.4982, 0.5654], ["N", 0.0017, 0.835, 0.5649], ["N", 0.9985, 0.3339, 0.5641], ["Ga", 0.167, 0.6665, 0.524], ["Ga", 0.3333, 0.9995, 0.523], ["Ga", 0.1657, 0.1661, 0.5231], ["Ga", 0.3349, 0.501, 0.5239], ["Ga", 0.5004, 0.8329, 0.5244], ["Ga", 0.5016, 0.3348, 0.5239], ["Ga", 0.6669, 0.6661, 0.5247], ["Ga", 0.8325, 0.9997, 0.5249], ["Ga", 0.6675, 0.1677, 0.5242], ["Ga", 0.8327, 0.4996, 0.5245], ["Ga", 0.9999, 0.8334, 0.5243], ["Ga", 0.9989, 0.3331, 0.5238], ["N", 0.0, 0.5, 0.5109], ["N", 0.1667, 0.8333, 0.5109], ["N", 0.0, 0.0, 0.5109], ["N", 0.1667, 0.3333, 0.5109], ["N", 0.3333, 0.6667, 0.5109], ["N", 0.3333, 0.1667, 0.5109], ["N", 0.5, 0.5, 0.5109], ["N", 0.6667, 0.8333, 0.5109], ["N", 0.5, 0.0, 0.5109], ["N", 0.6667, 0.3333, 0.5109], ["N", 0.8333, 0.6667, 0.5109], ["N", 0.8333, 0.1667, 0.5109], ["Ga", 0.0, 0.5, 0.4706], ["Ga", 0.1667, 0.8333, 0.4706], ["Ga", 0.0, 0.0, 0.4706], ["Ga", 0.1667, 0.3333, 0.4706], ["Ga", 0.3333, 0.6667, 0.4706], ["Ga", 0.3333, 0.1667, 0.4706], ["Ga", 0.5, 0.5, 0.4706], ["Ga", 0.6667, 0.8333, 0.4706], ["Ga", 0.5, 0.0, 0.4706], ["Ga", 0.6667, 0.3333, 0.4706], ["Ga", 0.8333, 0.6667, 0.4706], ["Ga", 0.8333, 0.1667, 0.4706], ["N", 0.1667, 0.6667, 0.4574], ["N", 0.3333, 1.0, 0.4574], ["N", 0.1667, 0.1667, 0.4574], ["N", 0.3333, 0.5, 0.4574], ["N", 0.5, 0.8333, 0.4574], ["N", 0.5, 0.3333, 0.4574], ["N", 0.6667, 0.6667, 0.4574], ["N", 0.8333, 1.0, 0.4574], ["N", 0.6667, 0.1667, 0.4574], ["N", 0.8333, 0.5, 0.4574], ["N", 0.0, 0.8333, 0.4574], ["N", 1.0, 0.3333, 0.4574], ["Ga", 0.1667, 0.6667, 0.4171], ["Ga", 0.3333, 1.0, 0.4171], ["Ga", 0.1667, 0.1667, 0.4171], ["Ga", 0.3333, 0.5, 0.4171], ["Ga", 0.5, 0.8333, 0.4171], ["Ga", 0.5, 0.3333, 0.4171], ["Ga", 0.6667, 0.6667, 0.4171], ["Ga", 0.8333, 1.0, 0.4171], ["Ga", 0.6667, 0.1667, 0.4171], ["Ga", 0.8333, 0.5, 0.4171], ["Ga", 0.0, 0.8333, 0.4171], ["Ga", 1.0, 0.3333, 0.4171], ["N", 0.0, 0.5, 0.404], ["N", 0.1667, 0.8333, 0.404], ["N", 0.0, 0.0, 0.404], ["N", 0.1667, 0.3333, 0.404], ["N", 0.3333, 0.6667, 0.404], ["N", 0.3333, 0.1667, 0.404], ["N", 0.5, 0.5, 0.404], ["N", 0.6667, 0.8333, 0.404], ["N", 0.5, 0.0, 0.404], ["N", 0.6667, 0.3333, 0.404], ["N", 0.8333, 0.6667, 0.404], ["N", 0.8333, 0.1667, 0.404], ["Ga", 0.0, 0.5, 0.3637], ["Ga", 0.1667, 0.8333, 0.3637], ["Ga", 0.0, 0.0, 0.3637], ["Ga", 0.1667, 0.3333, 0.3637], ["Ga", 0.3333, 0.6667, 0.3637], ["Ga", 0.3333, 0.1667, 0.3637], ["Ga", 0.5, 0.5, 0.3637], ["Ga", 0.6667, 0.8333, 0.3637], ["Ga", 0.5, 0.0, 0.3637], ["Ga", 0.6667, 0.3333, 0.3637], ["Ga", 0.8333, 0.6667, 0.3637], ["Ga", 0.8333, 0.1667, 0.3637], ["N", 0.1667, 0.6667, 0.3505], ["N", 0.3333, 1.0, 0.3505], ["N", 0.1667, 0.1667, 0.3505], ["N", 0.3333, 0.5, 0.3505], ["N", 0.5, 0.8333, 0.3505], ["N", 0.5, 0.3333, 0.3505], ["N", 0.6667, 0.6667, 0.3505], ["N", 0.8333, 1.0, 0.3505], ["N", 0.6667, 0.1667, 0.3505], ["N", 0.8333, 0.5, 0.3505], ["N", 0.0, 0.8333, 0.3505], ["N", 1.0, 0.3333, 0.3505], ["H", 0.3333, 1.0, 0.3295], ["H", 0.1667, 0.1667, 0.3295], ["H", 0.3333, 0.5, 0.3295], ["H", 0.5, 0.8333, 0.3295], ["H", 0.6667, 0.6667, 0.3295], ["H", 0.6667, 0.1667, 0.3295], ["H", 0.8333, 0.5, 0.3295], ["H", 0.0, 0.8333, 0.3295], ["H", 1.0, 0.3333, 0.3295], ["Ga", 0.9999, 0.4994, 0.9984], ["Ga", 0.1657, 0.8328, 0.9999], ["Ga", 0.9994, 0.0, 0.0017], ["Ga", 0.164, 0.3333, 0.9989], ["Ga", 0.3292, 0.6628, 0.0003], ["Ga", 0.3328, 0.1677, 0.0014], ["Ga", 0.5021, 0.5017, 0.9979], ["Ga", 0.6659, 0.8317, 0.0015], ["Ga", 0.496, 0.9952, 0.0019], ["Ga", 0.6635, 0.3299, 0.0008], ["Ga", 0.8329, 0.6649, 0.0026], ["Ga", 0.831, 0.1648, 0.0026], ["N", 0.164, 0.6666, 0.013], ["N", 0.331, 0.9991, 0.0135], ["N", 0.1661, 0.1691, 0.0133], ["N", 0.3313, 0.4975, 0.0123], ["N", 0.4968, 0.8288, 0.0135], ["N", 0.4994, 0.333, 0.0135], ["N", 0.6659, 0.6653, 0.0142], ["N", 0.8325, 0.9991, 0.0144], ["N", 0.6629, 0.1632, 0.0137], ["N", 0.8322, 0.4953, 0.0128], ["N", 0.0029, 0.8349, 0.0141], ["N", 0.9986, 0.3338, 0.0132], ["Ga", 0.1662, 0.6667, 0.0533], ["Ga", 0.3326, 0.9998, 0.0538], ["Ga", 0.1667, 0.1677, 0.0536], ["Ga", 0.3334, 0.4994, 0.0528], ["Ga", 0.4995, 0.8322, 0.0537], ["Ga", 0.5002, 0.3341, 0.0534], ["Ga", 0.6659, 0.6658, 0.0538], ["Ga", 0.8332, 0.9995, 0.0542], ["Ga", 0.6662, 0.1665, 0.054], ["Ga", 0.8337, 0.499, 0.0534], ["Ga", 0.001, 0.8338, 0.054], ["Ga", 0.0008, 0.3343, 0.0534], ["N", 0.0, 0.5, 0.0666], ["N", 0.1667, 0.8333, 0.0666], ["N", 0.0, 0.0, 0.0666], ["N", 0.1667, 0.3333, 0.0666], ["N", 0.3333, 0.6667, 0.0666], ["N", 0.3333, 0.1667, 0.0666], ["N", 0.5, 0.5, 0.0666], ["N", 0.6667, 0.8333, 0.0666], ["N", 0.5, 0.0, 0.0666], ["N", 0.6667, 0.3333, 0.0666], ["N", 0.8333, 0.6667, 0.0666], ["N", 0.8333, 0.1667, 0.0666], ["Ga", 0.0, 0.5, 0.1069], ["Ga", 0.1667, 0.8333, 0.1069], ["Ga", 0.0, 0.0, 0.1069], ["Ga", 0.1667, 0.3333, 0.1069], ["Ga", 0.3333, 0.6667, 0.1069], ["Ga", 0.3333, 0.1667, 0.1069], ["Ga", 0.5, 0.5, 0.1069], ["Ga", 0.6667, 0.8333, 0.1069], ["Ga", 0.5, 0.0, 0.1069], ["Ga", 0.6667, 0.3333, 0.1069], ["Ga", 0.8333, 0.6667, 0.1069], ["Ga", 0.8333, 0.1667, 0.1069], ["N", 0.1667, 0.6667, 0.1201], ["N", 0.3333, 1.0, 0.1201], ["N", 0.1667, 0.1667, 0.1201], ["N", 0.3333, 0.5, 0.1201], ["N", 0.5, 0.8333, 0.1201], ["N", 0.5, 0.3333, 0.1201], ["N", 0.6667, 0.6667, 0.1201], ["N", 0.8333, 1.0, 0.1201], ["N", 0.6667, 0.1667, 0.1201], ["N", 0.8333, 0.5, 0.1201], ["N", 0.0, 0.8333, 0.1201], ["N", 1.0, 0.3333, 0.1201], ["Ga", 0.1667, 0.6667, 0.1604], ["Ga", 0.3333, 1.0, 0.1604], ["Ga", 0.1667, 0.1667, 0.1604], ["Ga", 0.3333, 0.5, 0.1604], ["Ga", 0.5, 0.8333, 0.1604], ["Ga", 0.5, 0.3333, 0.1604], ["Ga", 0.6667, 0.6667, 0.1604], ["Ga", 0.8333, 1.0, 0.1604], ["Ga", 0.6667, 0.1667, 0.1604], ["Ga", 0.8333, 0.5, 0.1604], ["Ga", 0.0, 0.8333, 0.1604], ["Ga", 1.0, 0.3333, 0.1604], ["N", 0.0, 0.5, 0.1735], ["N", 0.1667, 0.8333, 0.1735], ["N", 0.0, 0.0, 0.1735], ["N", 0.1667, 0.3333, 0.1735], ["N", 0.3333, 0.6667, 0.1735], ["N", 0.3333, 0.1667, 0.1735], ["N", 0.5, 0.5, 0.1735], ["N", 0.6667, 0.8333, 0.1735], ["N", 0.5, 0.0, 0.1735], ["N", 0.6667, 0.3333, 0.1735], ["N", 0.8333, 0.6667, 0.1735], ["N", 0.8333, 0.1667, 0.1735], ["Ga", 0.0, 0.5, 0.2138], ["Ga", 0.1667, 0.8333, 0.2138], ["Ga", 0.0, 0.0, 0.2138], ["Ga", 0.1667, 0.3333, 0.2138], ["Ga", 0.3333, 0.6667, 0.2138], ["Ga", 0.3333, 0.1667, 0.2138], ["Ga", 0.5, 0.5, 0.2138], ["Ga", 0.6667, 0.8333, 0.2138], ["Ga", 0.5, 0.0, 0.2138], ["Ga", 0.6667, 0.3333, 0.2138], ["Ga", 0.8333, 0.6667, 0.2138], ["Ga", 0.8333, 0.1667, 0.2138], ["N", 0.1667, 0.6667, 0.227], ["N", 0.3333, 1.0, 0.227], ["N", 0.1667, 0.1667, 0.227], ["N", 0.3333, 0.5, 0.227], ["N", 0.5, 0.8333, 0.227], ["N", 0.5, 0.3333, 0.227], ["N", 0.6667, 0.6667, 0.227], ["N", 0.8333, 1.0, 0.227], ["N", 0.6667, 0.1667, 0.227], ["N", 0.8333, 0.5, 0.227], ["N", 0.0, 0.8333, 0.227], ["N", 1.0, 0.3333, 0.227], ["H", 0.3333, 1.0, 0.248], ["H", 0.1667, 0.1667, 0.248], ["H", 0.3333, 0.5, 0.248], ["H", 0.5, 0.8333, 0.248], ["H", 0.6667, 0.6667, 0.248], ["H", 0.6667, 0.1667, 0.248], ["H", 0.8333, 0.5, 0.248], ["H", 0.0, 0.8333, 0.248], ["H", 1.0, 0.3333, 0.248], ["N", 0.7765, 0.2669, 0.7885], ["O", 0.3472, 0.4284, 0.7594], ["Ga", 0.1716, 0.4893, 0.6288], ["O", 0.7906, 0.7553, 0.9169], ["Ga", 0.3248, 0.0545, 0.8473], ["Ga", 0.4948, 0.3326, 0.9489], ["La", 0.8873, 0.58, 0.926], ["O", 0.8161, 0.1532, 0.964], ["O", 0.8433, 0.2858, 0.7283], ["O", 0.0212, 0.0316, 0.6155], ["Ga", 0.8405, 0.6645, 0.7553], ["Ga", 0.1696, 0.0102, 0.9473], ["N", 0.2106, 0.2141, 0.6649], ["Ga", 0.1449, 0.4897, 0.9396], ["La", 0.6621, 0.5789, 0.6451], ["O", 0.3715, 0.7842, 0.9123], ["Ga", 0.633, 0.8176, 0.8576], ["La", 0.286, 0.6297, 0.8743], ["O", 0.2573, 0.8644, 0.857], ["Ga", 0.8362, 0.828, 0.9513], ["O", 0.5525, 0.1172, 0.7161], ["La", 0.8101, 0.9841, 0.6416], ["Ga", 0.4068, 0.7752, 0.7414], ["N", 0.9992, 0.0021, 0.9619], ["La", 0.4583, 0.5971, 0.7979], ["La", 0.5763, 0.4735, 0.8625], ["O", 0.1064, 0.298, 0.7175], ["N", 0.2257, 0.0007, 0.7127], ["O", 0.2733, 0.5943, 0.817], ["Ga", 0.0939, 0.0014, 0.7375], ["Ga", 0.815, 0.6945, 0.8209], ["O", 0.1242, 0.3224, 0.9602], ["O", 0.057, 0.2942, 0.82], ["O", 0.7158, 0.4837, 0.7664], ["O", 0.0981, 0.713, 0.6653], ["O", 0.1931, 0.8595, 0.9599], ["O", 0.7503, 0.7445, 0.8513], ["La", 0.9468, 0.9092, 0.8821], ["Ga", 0.34, 0.8339, 0.9453], ["O", 0.4957, 0.9853, 0.9632], ["O", 0.0141, 0.5108, 0.6169], ["O", 0.1671, 0.3358, 0.6128], ["Ga", 0.7907, 0.8638, 0.7073], ["O", 0.834, 0.184, 0.6166], ["Ga", 0.1977, 0.429, 0.7439], ["O", 0.9846, 0.7195, 0.8877], ["O", 0.3532, 0.9056, 0.7579], ["O", 0.403, 0.8242, 0.7044], ["O", 0.919, 0.5531, 0.7336], ["O", 0.8636, 0.662, 0.6173], ["O", 0.9698, 0.1552, 0.9106], ["O", 0.6792, 0.8303, 0.9638], ["O", 0.9869, 0.5494, 0.7916], ["O", 0.7432, 0.7417, 0.7361], ["O", 0.9533, 0.0184, 0.7224], ["La", 0.8302, 0.3262, 0.6504], ["Ga", 0.918, 0.415, 0.7585], ["Ga", 0.1845, 0.187, 0.6272], ["O", 0.1567, 0.0314, 0.9111], ["La", 0.1257, 0.7182, 0.711], ["O", 0.641, 0.2976, 0.962], ["Ga", 0.7263, 0.8542, 0.7655], ["O", 0.0412, 0.4989, 0.9058], ["Ga", 0.9162, 0.4218, 0.8752], ["O", 0.0125, 0.5103, 0.9604], ["O", 0.4862, 0.3148, 0.9111], ["O", 0.7171, 0.4253, 0.6753], ["O", 0.7516, 0.4255, 0.887], ["O", 0.1734, 0.0848, 0.771], ["Ga", 0.3878, 0.0575, 0.7345], ["O", 0.3987, 0.0836, 0.6612], ["O", 0.1858, 0.8325, 0.6143], ["Ga", 0.7628, 0.4213, 0.7996], ["O", 0.0528, 0.3659, 0.7698], ["N", 0.5337, 0.7932, 0.7681], ["O", 0.481, 0.2056, 0.8624], ["O", 0.4963, 0.4848, 0.6163], ["Ga", 0.1115, 0.2931, 0.6792], ["La", 0.3748, 0.8498, 0.6456], ["Ga", 0.5764, 0.9866, 0.698], ["O", 0.3284, 0.1676, 0.9625], ["Ga", 0.2094, 0.2712, 0.8324], ["O", 0.5538, 0.8383, 0.8271], ["N", 0.5116, 0.4978, 0.9599], ["O", 0.661, 0.8014, 0.6164], ["La", 0.1684, 0.8714, 0.7913], ["N", 0.7102, 0.5026, 0.826], ["O", 0.0053, 0.7964, 0.8283], ["Ga", 0.5901, 0.2379, 0.8931], ["O", 0.4864, 0.0175, 0.613], ["O", 0.3723, 0.0318, 0.8117], ["O", 0.0262, 0.8137, 0.7503], ["La", 0.6731, 0.3604, 0.7213], ["O", 0.6469, 0.3193, 0.6182], ["O", 0.7548, 0.9536, 0.8805], ["Ga", 0.2667, 0.1015, 0.6803], ["O", 0.1192, 0.4499, 0.6644], ["Ga", 0.6544, 0.1411, 0.9479], ["Ga", 0.8967, 0.1609, 0.7166], ["La", 0.5663, 0.0042, 0.7955], ["O", 0.3138, 0.6645, 0.9619], ["O", 0.864, 0.2507, 0.8635], ["O", 0.4552, 0.2267, 0.7528], ["La", 0.2371, 0.2672, 0.9004], ["O", 0.358, 0.3307, 0.8086], ["O", 0.2989, 0.3991, 0.861], ["O", 0.8083, 0.0285, 0.7826], ["O", 0.9115, 0.1808, 0.678], ["Ga", 0.4759, 0.1674, 0.6278], ["O", 0.3286, 0.1729, 0.6114], ["O", 0.3186, 0.6521, 0.6165], ["La", 0.5176, 0.6715, 0.9295], ["O", 0.863, 0.6877, 0.9657], ["N", 0.6621, 0.1421, 0.9108], ["O", 0.1812, 0.1086, 0.8514], ["Ga", 0.971, 0.1517, 0.9481], ["O", 0.5107, 0.6611, 0.8787], ["O", 0.6128, 0.0002, 0.6619], ["O", 0.0447, 0.5491, 0.8491], ["O", 0.2338, 0.6098, 0.7389], ["O", 0.7664, 0.7947, 0.6736], ["O", 0.7897, 0.7517, 0.7869], ["Ga", 0.0868, 0.4856, 0.8126], ["Ga", 0.9153, 0.2112, 0.7926], ["Ga", 0.8021, 0.1288, 0.8917], ["O", 0.7163, 0.9788, 0.7177], ["Ga", 0.3363, 0.2625, 0.7728], ["O", 0.277, 0.4888, 0.9157], ["Ga", 0.0323, 0.6893, 0.6301], ["Ga", 0.0736, 0.7314, 0.8558]]}, "structure_after_r2scan": {"lattice_angstrom": [[9.567, 5.524, 0.0], [-9.567, 5.524, 0.0], [0.0, 0.0, 48.584]], "sites_fractional": [["Ga", 0.0017, 0.5013, 0.5769], ["Ga", 0.1732, 0.8384, 0.5765], ["Ga", 0.0023, 0.0032, 0.5777], ["Ga", 0.1689, 0.3361, 0.5743], ["Ga", 0.3354, 0.6676, 0.5777], ["Ga", 0.3344, 0.1686, 0.5732], ["Ga", 0.5009, 0.4988, 0.5791], ["Ga", 0.6669, 0.8278, 0.5791], ["Ga", 0.5022, 0.0028, 0.5757], ["Ga", 0.6657, 0.3323, 0.5786], ["Ga", 0.8386, 0.6687, 0.5784], ["Ga", 0.8341, 0.1689, 0.5789], ["N", 0.1683, 0.6672, 0.564], ["N", 0.3352, 0.0017, 0.5624], ["N", 0.1664, 0.1682, 0.5628], ["N", 0.3377, 0.5035, 0.5639], ["N", 0.502, 0.8335, 0.5651], ["N", 0.5039, 0.3356, 0.5636], ["N", 0.6706, 0.6643, 0.5648], ["N", 0.8329, 0.0003, 0.5653], ["N", 0.6698, 0.1697, 0.5641], ["N", 0.8337, 0.499, 0.5653], ["N", 0.0028, 0.8361, 0.5648], ["N", 0.0001, 0.335, 0.5641], ["Ga", 0.1671, 0.6666, 0.5241], ["Ga", 0.3334, 0.9996, 0.5231], ["Ga", 0.1658, 0.1663, 0.5232], ["Ga", 0.3351, 0.5012, 0.524], ["Ga", 0.5006, 0.833, 0.5245], ["Ga", 0.5018, 0.335, 0.5239], ["Ga", 0.6672, 0.6663, 0.5248], ["Ga", 0.8328, 1.0, 0.525], ["Ga", 0.6676, 0.1678, 0.5243], ["Ga", 0.8328, 0.4997, 0.5246], ["Ga", 0.9999, 0.8336, 0.5245], ["Ga", 0.999, 0.3332, 0.524], ["N", 0.0, 0.5, 0.5109], ["N", 0.1667, 0.8333, 0.5109], ["N", 0.0, 0.0, 0.5109], ["N", 0.1667, 0.3333, 0.5109], ["N", 0.3333, 0.6667, 0.5109], ["N", 0.3333, 0.1667, 0.5109], ["N", 0.5, 0.5, 0.5109], ["N", 0.6667, 0.8333, 0.5109], ["N", 0.5, 0.0, 0.5109], ["N", 0.6667, 0.3333, 0.5109], ["N", 0.8333, 0.6667, 0.5109], ["N", 0.8333, 0.1667, 0.5109], ["Ga", 0.0, 0.5, 0.4706], ["Ga", 0.1667, 0.8333, 0.4706], ["Ga", 0.0, 0.0, 0.4706], ["Ga", 0.1667, 0.3333, 0.4706], ["Ga", 0.3333, 0.6667, 0.4706], ["Ga", 0.3333, 0.1667, 0.4706], ["Ga", 0.5, 0.5, 0.4706], ["Ga", 0.6667, 0.8333, 0.4706], ["Ga", 0.5, 0.0, 0.4706], ["Ga", 0.6667, 0.3333, 0.4706], ["Ga", 0.8333, 0.6667, 0.4706], ["Ga", 0.8333, 0.1667, 0.4706], ["N", 0.1667, 0.6667, 0.4574], ["N", 0.3333, 1.0, 0.4574], ["N", 0.1667, 0.1667, 0.4574], ["N", 0.3333, 0.5, 0.4574], ["N", 0.5, 0.8333, 0.4574], ["N", 0.5, 0.3333, 0.4574], ["N", 0.6667, 0.6667, 0.4574], ["N", 0.8333, 1.0, 0.4574], ["N", 0.6667, 0.1667, 0.4574], ["N", 0.8333, 0.5, 0.4574], ["N", 0.0, 0.8333, 0.4574], ["N", 1.0, 0.3333, 0.4574], ["Ga", 0.1667, 0.6667, 0.4171], ["Ga", 0.3333, 1.0, 0.4171], ["Ga", 0.1667, 0.1667, 0.4171], ["Ga", 0.3333, 0.5, 0.4171], ["Ga", 0.5, 0.8333, 0.4171], ["Ga", 0.5, 0.3333, 0.4171], ["Ga", 0.6667, 0.6667, 0.4171], ["Ga", 0.8333, 1.0, 0.4171], ["Ga", 0.6667, 0.1667, 0.4171], ["Ga", 0.8333, 0.5, 0.4171], ["Ga", 0.0, 0.8333, 0.4171], ["Ga", 1.0, 0.3333, 0.4171], ["N", 0.0, 0.5, 0.404], ["N", 0.1667, 0.8333, 0.404], ["N", 0.0, 0.0, 0.404], ["N", 0.1667, 0.3333, 0.404], ["N", 0.3333, 0.6667, 0.404], ["N", 0.3333, 0.1667, 0.404], ["N", 0.5, 0.5, 0.404], ["N", 0.6667, 0.8333, 0.404], ["N", 0.5, 0.0, 0.404], ["N", 0.6667, 0.3333, 0.404], ["N", 0.8333, 0.6667, 0.404], ["N", 0.8333, 0.1667, 0.404], ["Ga", 0.0, 0.5, 0.3637], ["Ga", 0.1667, 0.8333, 0.3637], ["Ga", 0.0, 0.0, 0.3637], ["Ga", 0.1667, 0.3333, 0.3637], ["Ga", 0.3333, 0.6667, 0.3637], ["Ga", 0.3333, 0.1667, 0.3637], ["Ga", 0.5, 0.5, 0.3637], ["Ga", 0.6667, 0.8333, 0.3637], ["Ga", 0.5, 0.0, 0.3637], ["Ga", 0.6667, 0.3333, 0.3637], ["Ga", 0.8333, 0.6667, 0.3637], ["Ga", 0.8333, 0.1667, 0.3637], ["N", 0.1667, 0.6667, 0.3505], ["N", 0.3333, 1.0, 0.3505], ["N", 0.1667, 0.1667, 0.3505], ["N", 0.3333, 0.5, 0.3505], ["N", 0.5, 0.8333, 0.3505], ["N", 0.5, 0.3333, 0.3505], ["N", 0.6667, 0.6667, 0.3505], ["N", 0.8333, 1.0, 0.3505], ["N", 0.6667, 0.1667, 0.3505], ["N", 0.8333, 0.5, 0.3505], ["N", 0.0, 0.8333, 0.3505], ["N", 1.0, 0.3333, 0.3505], ["H", 0.3333, 1.0, 0.3295], ["H", 0.1667, 0.1667, 0.3295], ["H", 0.3333, 0.5, 0.3295], ["H", 0.5, 0.8333, 0.3295], ["H", 0.6667, 0.6667, 0.3295], ["H", 0.6667, 0.1667, 0.3295], ["H", 0.8333, 0.5, 0.3295], ["H", 0.0, 0.8333, 0.3295], ["H", 1.0, 0.3333, 0.3295], ["Ga", 0.9995, 0.4999, 0.9983], ["Ga", 0.1648, 0.8325, 0.9997], ["Ga", 0.9985, 0.9999, 0.0014], ["Ga", 0.1634, 0.3333, 0.9987], ["Ga", 0.3287, 0.6632, 0.0001], ["Ga", 0.3321, 0.1675, 0.0011], ["Ga", 0.5018, 0.5017, 0.9974], ["Ga", 0.6651, 0.8321, 0.0011], ["Ga", 0.4954, 0.9955, 0.0016], ["Ga", 0.6632, 0.3299, 0.0005], ["Ga", 0.8325, 0.6652, 0.0023], ["Ga", 0.8306, 0.1652, 0.0023], ["N", 0.1637, 0.667, 0.013], ["N", 0.3305, 0.9991, 0.0134], ["N", 0.1656, 0.169, 0.0131], ["N", 0.3308, 0.4977, 0.0122], ["N", 0.4965, 0.8293, 0.0135], ["N", 0.4991, 0.3329, 0.0133], ["N", 0.6654, 0.6656, 0.014], ["N", 0.832, 0.9994, 0.0143], ["N", 0.6626, 0.1634, 0.0136], ["N", 0.8317, 0.4956, 0.0127], ["N", 0.0025, 0.835, 0.014], ["N", 0.9983, 0.3341, 0.0131], ["Ga", 0.1661, 0.6668, 0.0532], ["Ga", 0.3325, 0.9998, 0.0536], ["Ga", 0.1666, 0.1678, 0.0534], ["Ga", 0.3333, 0.4994, 0.0527], ["Ga", 0.4995, 0.8323, 0.0536], ["Ga", 0.5001, 0.3341, 0.0532], ["Ga", 0.6658, 0.6659, 0.0536], ["Ga", 0.8331, 0.9995, 0.054], ["Ga", 0.6661, 0.1665, 0.0538], ["Ga", 0.8336, 0.4991, 0.0532], ["Ga", 0.001, 0.8339, 0.0538], ["Ga", 0.0007, 0.3343, 0.0532], ["N", 0.0, 0.5, 0.0666], ["N", 0.1667, 0.8333, 0.0666], ["N", 0.0, 0.0, 0.0666], ["N", 0.1667, 0.3333, 0.0666], ["N", 0.3333, 0.6667, 0.0666], ["N", 0.3333, 0.1667, 0.0666], ["N", 0.5, 0.5, 0.0666], ["N", 0.6667, 0.8333, 0.0666], ["N", 0.5, 0.0, 0.0666], ["N", 0.6667, 0.3333, 0.0666], ["N", 0.8333, 0.6667, 0.0666], ["N", 0.8333, 0.1667, 0.0666], ["Ga", 0.0, 0.5, 0.1069], ["Ga", 0.1667, 0.8333, 0.1069], ["Ga", 0.0, 0.0, 0.1069], ["Ga", 0.1667, 0.3333, 0.1069], ["Ga", 0.3333, 0.6667, 0.1069], ["Ga", 0.3333, 0.1667, 0.1069], ["Ga", 0.5, 0.5, 0.1069], ["Ga", 0.6667, 0.8333, 0.1069], ["Ga", 0.5, 0.0, 0.1069], ["Ga", 0.6667, 0.3333, 0.1069], ["Ga", 0.8333, 0.6667, 0.1069], ["Ga", 0.8333, 0.1667, 0.1069], ["N", 0.1667, 0.6667, 0.1201], ["N", 0.3333, 1.0, 0.1201], ["N", 0.1667, 0.1667, 0.1201], ["N", 0.3333, 0.5, 0.1201], ["N", 0.5, 0.8333, 0.1201], ["N", 0.5, 0.3333, 0.1201], ["N", 0.6667, 0.6667, 0.1201], ["N", 0.8333, 1.0, 0.1201], ["N", 0.6667, 0.1667, 0.1201], ["N", 0.8333, 0.5, 0.1201], ["N", 0.0, 0.8333, 0.1201], ["N", 1.0, 0.3333, 0.1201], ["Ga", 0.1667, 0.6667, 0.1604], ["Ga", 0.3333, 1.0, 0.1604], ["Ga", 0.1667, 0.1667, 0.1604], ["Ga", 0.3333, 0.5, 0.1604], ["Ga", 0.5, 0.8333, 0.1604], ["Ga", 0.5, 0.3333, 0.1604], ["Ga", 0.6667, 0.6667, 0.1604], ["Ga", 0.8333, 1.0, 0.1604], ["Ga", 0.6667, 0.1667, 0.1604], ["Ga", 0.8333, 0.5, 0.1604], ["Ga", 0.0, 0.8333, 0.1604], ["Ga", 1.0, 0.3333, 0.1604], ["N", 0.0, 0.5, 0.1735], ["N", 0.1667, 0.8333, 0.1735], ["N", 0.0, 0.0, 0.1735], ["N", 0.1667, 0.3333, 0.1735], ["N", 0.3333, 0.6667, 0.1735], ["N", 0.3333, 0.1667, 0.1735], ["N", 0.5, 0.5, 0.1735], ["N", 0.6667, 0.8333, 0.1735], ["N", 0.5, 0.0, 0.1735], ["N", 0.6667, 0.3333, 0.1735], ["N", 0.8333, 0.6667, 0.1735], ["N", 0.8333, 0.1667, 0.1735], ["Ga", 0.0, 0.5, 0.2138], ["Ga", 0.1667, 0.8333, 0.2138], ["Ga", 0.0, 0.0, 0.2138], ["Ga", 0.1667, 0.3333, 0.2138], ["Ga", 0.3333, 0.6667, 0.2138], ["Ga", 0.3333, 0.1667, 0.2138], ["Ga", 0.5, 0.5, 0.2138], ["Ga", 0.6667, 0.8333, 0.2138], ["Ga", 0.5, 0.0, 0.2138], ["Ga", 0.6667, 0.3333, 0.2138], ["Ga", 0.8333, 0.6667, 0.2138], ["Ga", 0.8333, 0.1667, 0.2138], ["N", 0.1667, 0.6667, 0.227], ["N", 0.3333, 1.0, 0.227], ["N", 0.1667, 0.1667, 0.227], ["N", 0.3333, 0.5, 0.227], ["N", 0.5, 0.8333, 0.227], ["N", 0.5, 0.3333, 0.227], ["N", 0.6667, 0.6667, 0.227], ["N", 0.8333, 1.0, 0.227], ["N", 0.6667, 0.1667, 0.227], ["N", 0.8333, 0.5, 0.227], ["N", 0.0, 0.8333, 0.227], ["N", 1.0, 0.3333, 0.227], ["H", 0.3333, 1.0, 0.248], ["H", 0.1667, 0.1667, 0.248], ["H", 0.3333, 0.5, 0.248], ["H", 0.5, 0.8333, 0.248], ["H", 0.6667, 0.6667, 0.248], ["H", 0.6667, 0.1667, 0.248], ["H", 0.8333, 0.5, 0.248], ["H", 0.0, 0.8333, 0.248], ["H", 1.0, 0.3333, 0.248], ["N", 0.7735, 0.2596, 0.7877], ["O", 0.3497, 0.4311, 0.7593], ["Ga", 0.1754, 0.4923, 0.6288], ["O", 0.7901, 0.7583, 0.9163], ["Ga", 0.3255, 0.0506, 0.8479], ["Ga", 0.4936, 0.3311, 0.9487], ["La", 0.887, 0.5806, 0.9261], ["O", 0.8161, 0.1537, 0.9638], ["O", 0.8445, 0.287, 0.7274], ["O", 0.0223, 0.0346, 0.6153], ["Ga", 0.8449, 0.664, 0.7556], ["Ga", 0.1674, 0.0094, 0.9471], ["N", 0.2104, 0.2132, 0.665], ["Ga", 0.1425, 0.4883, 0.9395], ["La", 0.6674, 0.5827, 0.6456], ["O", 0.3708, 0.785, 0.9122], ["Ga", 0.633, 0.8142, 0.8576], ["La", 0.2849, 0.6298, 0.8743], ["O", 0.2578, 0.8603, 0.8572], ["Ga", 0.8346, 0.8289, 0.9509], ["O", 0.5528, 0.1191, 0.7152], ["La", 0.8136, 0.986, 0.6425], ["Ga", 0.4083, 0.7747, 0.7418], ["N", 0.998, 0.0021, 0.9616], ["La", 0.4542, 0.5964, 0.799], ["La", 0.5751, 0.4697, 0.862], ["O", 0.1097, 0.3008, 0.7172], ["N", 0.2291, 0.0013, 0.7127], ["O", 0.2683, 0.5919, 0.8177], ["Ga", 0.0971, 0.0039, 0.7372], ["Ga", 0.8145, 0.6874, 0.8211], ["O", 0.1238, 0.322, 0.9601], ["O", 0.056, 0.291, 0.82], ["O", 0.7173, 0.482, 0.7659], ["O", 0.1045, 0.7173, 0.6654], ["O", 0.191, 0.8587, 0.9598], ["O", 0.7461, 0.7371, 0.8509], ["La", 0.9482, 0.9091, 0.8812], ["Ga", 0.3389, 0.8337, 0.9452], ["O", 0.4943, 0.9856, 0.963], ["O", 0.0168, 0.5121, 0.6168], ["O", 0.1707, 0.3385, 0.6127], ["Ga", 0.7941, 0.8651, 0.7077], ["O", 0.8357, 0.1835, 0.6164], ["Ga", 0.1987, 0.4294, 0.7442], ["O", 0.9832, 0.7185, 0.8876], ["O", 0.3561, 0.9072, 0.758], ["O", 0.4064, 0.824, 0.7046], ["O", 0.9228, 0.5542, 0.7339], ["O", 0.8668, 0.6627, 0.6171], ["O", 0.9691, 0.1545, 0.9104], ["O", 0.6773, 0.831, 0.9634], ["O", 0.9809, 0.5388, 0.792], ["O", 0.7483, 0.7437, 0.7365], ["O", 0.9598, 0.0215, 0.7207], ["La", 0.8315, 0.3257, 0.6505], ["Ga", 0.9185, 0.4117, 0.7584], ["Ga", 0.1861, 0.1884, 0.6274], ["O", 0.1562, 0.03, 0.9108], ["La", 0.1279, 0.7203, 0.7117], ["O", 0.6404, 0.2966, 0.9618], ["Ga", 0.7274, 0.8486, 0.7666], ["O", 0.0394, 0.4973, 0.9061], ["Ga", 0.914, 0.42, 0.8759], ["O", 0.0114, 0.5104, 0.9604], ["O", 0.4839, 0.3119, 0.911], ["O", 0.7198, 0.4275, 0.6748], ["O", 0.7499, 0.4231, 0.8875], ["O", 0.1754, 0.0898, 0.7706], ["Ga", 0.3907, 0.0589, 0.7347], ["O", 0.3988, 0.0852, 0.6608], ["O", 0.1864, 0.8339, 0.6141], ["Ga", 0.7604, 0.4148, 0.7991], ["O", 0.0497, 0.3572, 0.769], ["N", 0.5357, 0.7912, 0.7682], ["O", 0.4819, 0.2017, 0.8625], ["O", 0.5029, 0.4896, 0.6161], ["Ga", 0.1153, 0.2966, 0.6793], ["La", 0.3743, 0.8524, 0.6464], ["Ga", 0.5787, 0.9873, 0.6981], ["O", 0.3268, 0.1665, 0.9622], ["Ga", 0.2089, 0.2684, 0.8324], ["O", 0.5513, 0.8328, 0.8271], ["N", 0.5103, 0.4969, 0.9594], ["O", 0.6707, 0.807, 0.6161], ["La", 0.1687, 0.88, 0.7915], ["N", 0.7071, 0.4954, 0.8256], ["O", 0.0048, 0.7937, 0.8287], ["Ga", 0.5893, 0.2358, 0.8934], ["O", 0.4859, 0.0174, 0.6128], ["O", 0.373, 0.0319, 0.812], ["O", 0.0296, 0.8159, 0.7498], ["La", 0.6741, 0.361, 0.7213], ["O", 0.6491, 0.3188, 0.6177], ["O", 0.7596, 0.9567, 0.8784], ["Ga", 0.2691, 0.1031, 0.6807], ["O", 0.1278, 0.4551, 0.6644], ["Ga", 0.654, 0.14, 0.9477], ["Ga", 0.9008, 0.1633, 0.7164], ["La", 0.5679, 0.0039, 0.7959], ["O", 0.3131, 0.6649, 0.9619], ["O", 0.861, 0.2502, 0.8632], ["O", 0.4563, 0.23, 0.7521], ["La", 0.2376, 0.2669, 0.9004], ["O", 0.3586, 0.3315, 0.8088], ["O", 0.2966, 0.3962, 0.8609], ["O", 0.8121, 0.024, 0.7827], ["O", 0.9152, 0.1854, 0.6774], ["Ga", 0.4775, 0.1685, 0.6277], ["O", 0.3302, 0.175, 0.6112], ["O", 0.321, 0.6562, 0.6164], ["La", 0.5159, 0.6713, 0.9292], ["O", 0.8607, 0.6883, 0.9654], ["N", 0.6599, 0.137, 0.9106], ["O", 0.1813, 0.1047, 0.851], ["Ga", 0.9704, 0.1517, 0.948], ["O", 0.5094, 0.6598, 0.8788], ["O", 0.6127, 0.999, 0.6617], ["O", 0.0416, 0.5461, 0.8496], ["O", 0.235, 0.61, 0.739], ["O", 0.7693, 0.7952, 0.674], ["O", 0.7988, 0.7514, 0.7871], ["Ga", 0.0816, 0.4807, 0.8141], ["Ga", 0.9145, 0.207, 0.7924], ["Ga", 0.8022, 0.1275, 0.8915], ["O", 0.7207, 0.9816, 0.7171], ["Ga", 0.3392, 0.2659, 0.7728], ["O", 0.2753, 0.4884, 0.9157], ["Ga", 0.0354, 0.6907, 0.6305], ["Ga", 0.0732, 0.729, 0.8559]]}, "definitions": "The barrier for holes is the channel's valence edge less the insulator's, and that for electrons is the insulator's conduction edge less the channel's. By our own rule, the glass's valence edge passes over one filled level for every 20 anions, which in oxides usually puts it 0.2 to 0.7 eV under the highest, and with nitrogen can put it further. Its conduction edge passes over up to as many empty levels that are spread over fewer than ten atoms.", "run_times": ["r²SCAN and HSE06 on the channel's crystal (4 atoms): 11 s on 16 vCPUs (Intel Xeon).", "melt, quench and vibrations of the glass with PET-MAD, 6 runs (114 atoms): 2,826 to 3,160 s each on 4 vCPUs (AMD EPYC).", "r²SCAN relaxation of the glass in the DFT code, 6 runs (114 atoms): 248 to 647 s each on 16 vCPUs (AMD EPYC, Intel Xeon).", "levels of the glass in the DFT code, once with HSE06 and twice with dielectric-dependent PBE0, 6 runs (114 atoms): 462 to 918 s each on 16 vCPUs (AMD EPYC, Intel Xeon).", "melt and quench of the insulator on the channel with PET-MAD, 10 runs (298 atoms): 1,394 to 3,611 s each on 16 vCPUs (AMD EPYC).", "r²SCAN relaxation of the stack in the DFT code, 10 runs (388 atoms): 368 to 933 s each on 16 vCPUs (AMD EPYC, Intel Xeon)."]}